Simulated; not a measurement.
{"film": "borosilicate glass with four B to 15 Si", "gas": "HF", "method": "Plane-wave PAW DFT in VASP 6.6.1, at Γ, in fixed periodic cells with one neutral molecule or atom of the gas. The learned potential PET-MAD-S 1.6, with D3, proposed the sites and paths, and chose the optimiser's steps. Any structure here was then relaxed on r²SCAN+rVV10's own forces, with a cutoff of 400 eV and VASP's standard PAW datasets for most non-metals. Those settings also gave the vibrations, and leave multiple bonds such as N₂'s about 1% too long. Energies are single points at those structures, with more accurate datasets and a cutoff of 600 eV, in r²SCAN+rVV10, rev-vdW-DF2, PBE0-D3(BJ) and r²SCAN. The last lacks long-range dispersion, and any of them may prefer another site or path than the first's. Spin is assumed to be absent. Energies have no zero-point or thermal term, unless they say so.", "cells": "The film is modelled by 5 periodic cells, with no surface, which were chosen from 12 for a low energy and a wide gap. Each was built from chosen groups, with no dangling bond, by Wooten, Winer and Weaire's bond switching on our own rough springs, at a chosen 2.12 g/cm³, so its chemistry is assumed, and a deposited film has more defects. The learned potential PET-MAD-S 1.6 then relaxed each, with or without a brief anneal, and kept whichever of 40 or more local disturbances lowered it, and r²SCAN+rVV10 relaxed it to zero stress. This case tried 5 of them, with their atoms relaxed again in VASP.", "check_against_measurements": "This case has no verdict of its own. r²SCAN+rVV10's medians, with zero-point energy, were compared with measurements by marks that were set beforehand. For He, Ne, H₂, O₂, Ar and N₂ in plain, melt-quenched amorphous SiO₂ they're 0.07 eV from silica glass's heats of solution on average, and five bind too strongly. That passes the mark of 0.1 eV, but is 64% of their mean size, so it shows little more than that they're small. SiO₂ of ordinary density that was built by bond switching does the same.", "known_errors": "These are in r²SCAN+rVV10, with percentages of the values' mean size. A case's cells scatter by 0.12 eV (33%) on average, as a standard deviation, so a median of five is itself rough. In cells of 22 films, nearly all of light elements, eight k-points, relaxing at the final settings, or single points in a second code (our DFT code) each moved the value by at most 0.006 eV (under 2%) on average, as did eight copies of the cell with one molecule, in the learned potential. A harder search from another seed found a site more than 0.05 eV lower in 1 of 30 cells, by 0.38 eV (57% of that one).", "film_alone": {"atoms_in_a_cell": {"Si": 30, "B": 8, "O": 72}, "density_g_per_cm3": 2.19, "median_gap_at_Γ_eV": {"r²SCAN+rVV10": 6.21, "rev-vdW-DF2": 5.44, "PBE0-D3(BJ)": 8.28, "r²SCAN": 6.35}}, "definitions": "A cell's energy of solution is that of moving one molecule or atom from the vacuum to the lowest site found in that cell, and is negative where it binds. The gas has to stay whole, with no new covalent bond, though it may bind to a metal's ion, and H₂O, NH₃, HF and H₂ to any cation. The potential relaxed it from dozens of starts in each cell, and r²SCAN+rVV10 from the lowest few of those. A real film also has rare sites that cells so small lack, which could hold the first of a gas more tightly. The gas's vibrations are harmonic, with the film held. One whose force constant is negative or under 0.05 eV/Å² is listed as soft, and is raised to that wherever it's used. The film's strain energy is that of its atoms as they stand, with the gas taken away, minus the relaxed film's. Two of the film's atoms count as bonded up to 0.33 Å beyond their covalent radii's sum, but not a metal to a metal, Si or Ge, nor two cations that only share an edge. A bond is listed as broken or made only if their distance also changes by more than 0.5 Å.", "cells_with_a_value": 5, "free_gas_in_r²SCAN+rVV10": {"bonds_Å": [0.929], "wavenumbers_per_cm": [4100]}, "median_energy_of_solution_eV": {"r²SCAN+rVV10": -0.57, "rev-vdW-DF2": -0.48, "PBE0-D3(BJ)": -0.45, "r²SCAN": -0.44}, "methods_with_dispersion_agree": {"on_the_sign": true, "spread_eV": 0.12, "as_a_percent_of_r²SCAN+rVV10's": 21}, "r²SCAN+rVV10's_median_with_the_gas's_zero-point_energy_eV": -0.5, "by_cell": {"cell 1": {"energy_above_the_free_gas_eV": {"r²SCAN+rVV10": -0.59, "rev-vdW-DF2": -0.48, "PBE0-D3(BJ)": -0.45, "r²SCAN": -0.45}, "r²SCAN+rVV10": {"zero-point_energy_above_the_free_gas's_eV": 0.08, "gas's_wavenumbers_per_cm": [60, 160, 190, 650, 780, 3500], "gas's_bonds_Å": [0.955], "nearest_contacts_Å": "H···O 1.69, H···B 2.49, F···B 2.56, H···O 2.57, F···B 2.77, F···O 2.82", "gas's_Bader_charge": -0.03, "from_its_centre_to_the_untouched_film's_nearest_atom_Å": 2.59, "film's_largest_move_Å": "O 0.11", "film's_strain_energy_eV": 0.07, "film's_bonds_changed": "none", "gas's_atoms_from_its_centre_Å": "F -0.04 0.01 -0.02; H 0.83 -0.21 0.29", "film's_atoms_within_4_Å_of_that_centre": "B -2.10 -1.35 -0.70; O 2.33 -0.86 0.76; B -0.23 2.77 -0.16; O 1.01 2.53 -0.71; O -2.73 -0.91 0.42; O -1.36 -2.51 -0.66; O 1.19 -2.73 -0.08; O -0.39 2.76 1.19; O -2.30 -0.68 -1.87; B 2.36 -2.18 0.31; Si 0.07 -3.04 -1.19; O 0.53 -2.30 -2.56; O -1.28 3.09 -0.99; O -1.78 -1.55 2.85; Si 3.22 -0.18 1.96; O 2.94 1.41 2.01; Si -3.04 -1.59 1.85"}}, "cell 2": {"energy_above_the_free_gas_eV": {"r²SCAN+rVV10": -0.57, "rev-vdW-DF2": -0.48, "PBE0-D3(BJ)": -0.46, "r²SCAN": -0.44}, "r²SCAN+rVV10": {"zero-point_energy_above_the_free_gas's_eV": 0.07, "gas's_wavenumbers_per_cm": [70, 100, 180, 600, 720, 3600], "gas's_bonds_Å": [0.95], "nearest_contacts_Å": "H···O 1.73, F···B 2.66, H···Si 2.83, H···Si 2.84, H···O 2.92, F···O 2.96", "gas's_Bader_charge": -0.04, "from_its_centre_to_the_untouched_film's_nearest_atom_Å": 2.7, "film's_largest_move_Å": "O 0.08", "film's_strain_energy_eV": 0.07, "film's_bonds_changed": "none", "gas's_atoms_from_its_centre_Å": "F 0.00 -0.03 0.04; H 0.04 0.48 -0.76", "film's_atoms_within_4_Å_of_that_centre": "O 0.08 1.35 -2.26; B -1.35 -2.23 0.69; O 2.04 -1.64 1.44; O -0.50 -2.44 1.73; O -1.11 -2.78 -0.54; O -2.53 -1.56 0.90; O 3.18 0.37 0.08; Si 2.90 -0.27 1.55; O 2.11 0.72 2.59; O 1.60 2.94 -0.74; Si 0.91 -2.27 2.43; O -2.10 0.10 -2.92; Si -0.69 0.61 -3.50; Si 0.88 2.79 -2.19; O 0.51 -2.77 -2.59; Si 0.04 -3.61 -1.30; O 0.75 -1.26 3.69"}}, "cell 3": {"energy_above_the_free_gas_eV": {"r²SCAN+rVV10": -0.56, "rev-vdW-DF2": -0.48, "PBE0-D3(BJ)": -0.45, "r²SCAN": -0.42}, "r²SCAN+rVV10": {"zero-point_energy_above_the_free_gas's_eV": 0.07, "gas's_wavenumbers_per_cm": [70, 90, 190, 640, 760, 3550], "gas's_bonds_Å": [0.952], "nearest_contacts_Å": "H···O 1.69, H···B 2.55, F···O 2.89, H···Si 2.89, H···O 2.90, F···O 2.95", "gas's_Bader_charge": -0.04, "from_its_centre_to_the_untouched_film's_nearest_atom_Å": 2.64, "film's_largest_move_Å": "O 0.07", "film's_strain_energy_eV": 0.06, "film's_bonds_changed": "none", "gas's_atoms_from_its_centre_Å": "F -0.04 0.00 0.02; H 0.81 -0.05 -0.41", "film's_atoms_within_4_Å_of_that_centre": "O 2.40 0.13 -0.94; O -2.44 -0.28 1.61; O -1.19 -0.65 -2.61; O -2.19 1.57 -1.34; Si -2.49 0.12 -1.99; B 2.70 1.45 -1.20; O -0.16 3.19 -1.02; Si -1.69 2.88 -0.56; O -3.16 -0.84 -0.88; O -1.78 2.73 1.04; Si -3.07 -1.40 0.63; O 0.17 -3.47 -0.04; O 2.39 -2.41 -1.02; O 1.94 2.10 -2.11; O -2.21 -2.76 0.70; Si 3.41 -1.16 -1.03"}}, "cell 4": {"energy_above_the_free_gas_eV": {"r²SCAN+rVV10": -0.65, "rev-vdW-DF2": -0.51, "PBE0-D3(BJ)": -0.48, "r²SCAN": -0.49}, "r²SCAN+rVV10": {"zero-point_energy_above_the_free_gas's_eV": 0.08, "gas's_wavenumbers_per_cm": [90, 130, 230, 720, 820, 3350], "gas's_bonds_Å": [0.961], "nearest_contacts_Å": "H···O 1.62, H···B 2.52, F···B 2.61, H···O 2.67, H···Si 2.69, H···O 2.70", "gas's_Bader_charge": -0.04, "from_its_centre_to_the_untouched_film's_nearest_atom_Å": 2.53, "film's_largest_move_Å": "O 0.27", "film's_strain_energy_eV": 0.11, "film's_bonds_changed": "none", "gas's_atoms_from_its_centre_Å": "F -0.04 -0.02 -0.02; H 0.71 0.37 0.43", "film's_atoms_within_4_Å_of_that_centre": "O 1.83 0.90 1.49; B -1.75 -1.60 1.15; O -2.28 -1.82 -0.09; O -2.16 -0.54 1.90; O -0.23 1.15 -2.74; O -1.37 -1.16 -2.45; O 1.72 -1.70 1.85; O -2.53 1.01 -1.42; O 2.25 1.03 -1.84; O -0.84 -2.47 1.65; Si -1.65 0.41 -2.61; Si -1.53 -2.38 -1.42; O 0.30 2.68 1.70; O -0.11 -3.08 -1.14; B 1.50 2.14 2.04; B -1.47 -0.11 3.01; Si 2.40 -0.34 2.40; Si 1.13 1.97 -2.55; Si 0.65 -2.93 1.96; O -1.30 1.22 3.20; O 0.76 3.28 -1.64; B -3.68 1.17 -0.71; Si -0.97 2.71 2.71"}}, "cell 5": {"energy_above_the_free_gas_eV": {"r²SCAN+rVV10": -0.54, "rev-vdW-DF2": -0.44, "PBE0-D3(BJ)": -0.42, "r²SCAN": -0.39}, "r²SCAN+rVV10": {"zero-point_energy_above_the_free_gas's_eV": 0.07, "gas's_wavenumbers_per_cm": [80, 90, 160, 610, 680, 3630], "gas's_bonds_Å": [0.949], "nearest_contacts_Å": "H···O 1.75, H···Si 2.75, H···O 2.77, H···O 2.79, F···B 2.96, F···O 2.96", "gas's_Bader_charge": -0.04, "from_its_centre_to_the_untouched_film's_nearest_atom_Å": 2.69, "film's_largest_move_Å": "O 0.14", "film's_strain_energy_eV": 0.07, "film's_bonds_changed": "none", "gas's_atoms_from_its_centre_Å": "F -0.01 -0.03 0.04; H 0.12 0.51 -0.73", "film's_atoms_within_4_Å_of_that_centre": "O 0.28 1.65 -2.05; O 0.84 -2.69 -0.92; B -2.40 -1.13 1.38; O -2.29 -0.11 -1.96; O -1.41 2.81 -0.39; O -2.74 -1.61 0.15; O 2.95 -0.12 1.24; O -1.64 -1.94 2.18; O 3.09 -0.77 -1.06; O -2.84 0.08 1.82; B 3.38 0.09 -0.03; O 1.78 -2.50 1.57; Si -2.70 -1.58 -1.44; Si -0.92 2.77 -1.91; Si 2.54 -1.26 2.31; O -1.59 -2.61 -2.03; Si -0.03 -2.99 -2.24; O 2.26 0.31 -3.01; Si 1.50 -3.50 0.32; Si 1.33 1.57 -3.32; O 1.62 -0.67 3.51; B -1.86 3.42 0.76; B 3.11 -0.55 -2.41"}}}, "run_times": ["r²SCAN+rVV10 relaxation and vibrations of the free gas, in VASP (2 atoms): 341 s on 16 vCPUs (Intel Xeon).", "single points in r²SCAN+rVV10, then rev-vdW-DF2, then r²SCAN, then PBE0-D3(BJ), in VASP, 16 runs (2 to 112 atoms): 238 to 2,089 s each on 16 vCPUs (AMD EPYC, Intel Xeon).", "r²SCAN+rVV10 relaxation of the film alone, in VASP, 9 runs (110 atoms): 258 to 868 s each on 16 vCPUs (AMD EPYC, Intel Xeon).", "the search for sites and paths with the learned potential PET-MAD-S 1.6, 5 runs (112 atoms): 2,967 to 7,592 s each on 16 vCPUs (AMD EPYC, Intel Xeon).", "r²SCAN+rVV10 relaxation of the gas at a site, in VASP, 20 runs (112 atoms): 169 to 797 s each on 16 vCPUs (AMD EPYC, Intel Xeon).", "r²SCAN+rVV10 search for the saddle at a top, in VASP, 40 runs (112 atoms): 390 to 3,964 s each on 16 vCPUs (AMD EPYC, Intel Xeon).", "r²SCAN+rVV10 relaxations from both sides of the highest top, in VASP, 5 runs (112 atoms): 950 to 1,440 s each on 16 vCPUs (AMD EPYC, Intel Xeon).", "single points in r²SCAN+rVV10, in VASP, 10 runs (110 atoms): 284 to 427 s each on 16 vCPUs (AMD EPYC, Intel Xeon).", "r²SCAN+rVV10 vibrations of the gas in the held film, in VASP, 10 runs (112 atoms): 688 to 1,193 s each on 16 vCPUs (AMD EPYC, Intel Xeon)."]}